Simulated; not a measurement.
{"formula": "CdSbP", "space_group": "C2", "property": "infrared spectrum", "method": {"name": "r²SCAN+rVV10, from the harmonic vibrations at Γ and the Born charges, with the response to a field in r²SCAN", "program": "dft", "known_error": "In our tests of r²SCAN on 200 measured infrared and Raman lines of 41 crystals, half of the frequencies were within 1.6% and nine in ten within 7%, soft ones worst, but no intensity was compared with a measurement."}, "notes": ["By symmetry, the optical modes are 7A + 8B, seen in both Raman and infrared spectra.", "Only a few kinds of bond are examined in naming a mode's motion, so it may also stretch others.", "The lines are at their harmonic, transverse frequencies. Stability away from Γ wasn't calculated. Intensities are areas, averaged over directions and for a mole of the formula as it's written. A relative one has the largest as 100. Brackets give the direction of the field that is absorbed. Only the main shares of the kinetic energy are given.", "The values leave out spin–orbit coupling."], "caution": "The crystal's structure or ground state is in some doubt; see the notes after the results.", "structure": {"cell": {"a": 4.75, "b": 11.494, "c": 6.212, "beta": 111.72}, "sites": [["Cd", "2a", 0, 0, 0], ["Cd", "2b", 0, 0.3053, 0.5], ["Sb", "4c", 0.0273, 0.6653, 0.7815], ["P", "4c", 0.1934, 0.358, 0.1681]], "relaxed_in": "r²SCAN+rVV10", "starting_structure": "a calculated one from the Alexandria database"}, "values": {"infrared_active_lines": 15, "strongest_line_cm-1": 266, "its_intensity_km_per_mol": 179, "total_intensity_km_per_mol": 543, "highest_polar_longitudinal_frequency_cm-1": 421, "lines": [{"frequency_cm-1": 48, "symmetry": "B (⊥ b)", "relative_intensity": 5, "raman_active": true, "kinetic_energy": "Cd 64%, Sb 32%"}, {"frequency_cm-1": 54, "symmetry": "A (∥ b)", "relative_intensity": 8, "raman_active": true, "kinetic_energy": "Cd 66%, Sb 28%"}, {"frequency_cm-1": 83, "symmetry": "B (⊥ b)", "relative_intensity": 14, "raman_active": true, "kinetic_energy": "Sb 60%, Cd 26%"}, {"frequency_cm-1": 95, "symmetry": "B (⊥ b)", "relative_intensity": 2, "raman_active": true, "kinetic_energy": "Cd 71%, Sb 22%"}, {"frequency_cm-1": 104, "symmetry": "B (⊥ b)", "relative_intensity": 9, "raman_active": true, "kinetic_energy": "Cd 86%"}, {"frequency_cm-1": 108, "symmetry": "A (∥ b)", "relative_intensity": 11, "raman_active": true, "kinetic_energy": "Cd 64%, Sb 34%"}, {"frequency_cm-1": 141, "symmetry": "A (∥ b)", "relative_intensity": 16, "raman_active": true, "kinetic_energy": "Sb 78%, Cd 22%"}, {"frequency_cm-1": 145, "symmetry": "B (⊥ b)", "relative_intensity": 43, "raman_active": true, "kinetic_energy": "Sb 56%, Cd 42%"}, {"frequency_cm-1": 170, "symmetry": "A (∥ b)", "relative_intensity": 4, "raman_active": true, "kinetic_energy": "Sb 95%"}, {"frequency_cm-1": 184, "symmetry": "B (⊥ b)", "relative_intensity": 21, "raman_active": true, "kinetic_energy": "P 69%, Sb 17%", "motion": "shifts P₂ groups"}, {"frequency_cm-1": 266, "symmetry": "B (⊥ b)", "relative_intensity": 100, "raman_active": true, "kinetic_energy": "P 84%", "motion": "shifts P₂ groups"}, {"frequency_cm-1": 279, "symmetry": "A (∥ b)", "relative_intensity": 48, "raman_active": true, "kinetic_energy": "P 83%, Sb 16%", "motion": "shifts P₂ groups"}, {"frequency_cm-1": 297, "symmetry": "A (∥ b)", "relative_intensity": 7, "raman_active": true, "kinetic_energy": "P 96%", "motion": "turns P₂ groups"}, {"frequency_cm-1": 322, "symmetry": "B (⊥ b)", "relative_intensity": 14, "raman_active": true, "kinetic_energy": "P 91%", "motion": "turns P₂ groups"}, {"frequency_cm-1": 421, "symmetry": "A (∥ b)", "relative_intensity": 1, "raman_active": true, "kinetic_energy": "P 100%", "motion": "stretches P–P"}]}, "ground_state": {"method": "r²SCAN+rVV10", "program": "dft", "energy_above_hull_meV_per_atom": 64, "magnetic_order": "none"}, "notes_on_the_results": {"notes": ["The Born charges, as means over directions and each element's atoms, are 2.46 for Cd, −0.73 for Sb and −1.74 for P. A line's dipole needn't follow from the mean Born charges, since their principal values run from 0.95 to 3.54 for Cd, from −2.03 to 0.02 for Sb and from −2.62 to −1.10 for P.", "The remaining notes are on the crystal's structure and ground state.", "In r²SCAN+rVV10, a gap as narrow as this crystal's is often half the real one, or less."]}, "run_times": {"this_property": ["r²SCAN+rVV10 finite-difference Γ-point phonons with their ground state (6 atoms, 160 k-points): 57 s on 16 vCPUs (AMD EPYC).", "r²SCAN DFPT permittivity and Born charges with their ground state (6 atoms, 160 k-points, 1,089-point k-mesh for the density and further k-points of its own for the field's response): 2.4 min on 16 vCPUs (Intel Xeon).", "Together these used 53 vCPU-minutes."]}}